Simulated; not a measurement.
{"formula": "Lu3PO3", "space_group": "C2/m", "property": "refractive index and optical absorption", "method": {"name": "r²SCAN by independent particles, moved to HSE06's gap, without excitons, local fields, phonons or spin–orbit coupling", "program": "dft", "known_error": "In our tests on 54 crystals with direct gaps over 1.2 eV, it missed the refractive index measured below the gap by 3% on average, while Abbe numbers were about a quarter too high, and absorption near the edge was often only half the measured."}, "notes": ["r²SCAN puts lutetium's filled 4f level too high, so it may form the valence top here or mix into it, where a real crystal's doesn't.", "The onsets share the error of HSE06's gap. In our tests on 150 semiconductors to which it gave 1 to 4 eV, HSE06 missed the measured gap by 0.3 eV on average, and was up to about 1 eV too narrow in ionic ones.", "Coordinates of k are in the reciprocal axes of the conventional cell.", "The remaining notes are on the crystal's structure and ground state.", "The gap in r²SCAN is typically 20 to 30% too narrow, by our tests."], "structure": {"cell": {"a": 12.49, "b": 3.599, "c": 11.309, "beta": 118.66}, "sites": [["Lu", "4i", 0.112, 0, 0.4418], ["Lu", "4i", 0.1253, 0, 0.8895], ["Lu", "4i", 0.3278, 0, 0.7849], ["P", "4i", 0.3828, 0, 0.3162], ["O", "4i", 0.0676, 0, 0.1981], ["O", "4i", 0.3102, 0, 0.589], ["O", "4i", 0.3361, 0, 0.9853]], "relaxed_in": "r²SCAN", "starting_structure": "a guess, made by putting other elements into a known structure and scaling its cell"}, "values": {"refractive_index_at_long_wavelengths": 2.55, "electronic_permittivity": 6.52, "refractive_index_at_589_nm": 2.82, "refractive_index_at_589_nm_by_polarisation": {"at 13° from a": 2.52, "at 42° from c": 2.65, "along b": 3.24}, "birefringence_at_long_wavelengths": 0.371, "birefringence_at_589_nm": 0.72, "abbe_number": null, "onset_of_direct_absorption_at_1_per_μm_eV": 2.4, "onset_above_band_gap_eV": 0.42, "onset_of_direct_absorption_at_10_per_μm_eV": 2.68, "direct_absorption_at_589_nm_per_μm": 0, "efficiency_of_an_ideal_solar_cell_0.5_μm_thick_by_direct_absorption_percent": 11.9}, "ground_state": {"method": "r²SCAN", "program": "dft", "energy_above_hull_meV_per_atom": 110, "magnetic_order": "none"}, "notes_on_the_results": {"notes": ["Every transition is moved up by 0.43 eV, which makes the least direct gap 2.31 eV, as in HSE06. The band gap in HSE06 is 1.97 eV, and without phonons nothing is absorbed between the two.", "The transition across r²SCAN's least direct gap, at the zone-boundary point k = (1, 0, 0), is forbidden or nearly so: its Kane energy 2|p|²/m is under 0.01 eV. The first transition at that point whose mean Kane energy is 1 eV or more lies 0.17 eV higher.", "Some polarisation reaches 1 per μm at 2.37 eV, and at 3.29 eV all of them do, a spread of 0.92 eV. The first polarisation lies along b and the last at 7° from a, 90° apart.", "Up to 9 eV, the mean ε₂, smoothed by 0.1 eV, has peaks of 3.6 at 3.0 eV, 9.7 at 4.7 eV and 7.6 at 6.4 eV.", "The mean index rises by 0.3303 from 656 to 486 nm, for an Abbe number of 5.5, which doesn't count, since the crystal absorbs at or near those wavelengths.", "Sunlight (AM1.5G) offers 15.2 mA/cm² above the band gap of 1.97 eV, of which a film 500 nm thick on a mirror, with no reflection at its front, absorbs 7.8 by direct transitions. With only the radiative loss of a perfect absorber with that gap, a film's efficiency would be 11.9%. With so indirect a gap a real film also absorbs with a phonon's help, as silicon does, and could be far more efficient."]}, "run_times": {"this_property": ["HSE06 single point with band energies (14 atoms, 54 k-points, bands at 6 k-points): 18 s on 16 vCPUs (AMD EPYC).", "r²SCAN single point with independent-particle optics (14 atoms, 108 k-points, 175 bands, k·p interpolation between the k-points): 54 s on 4 vCPUs (AMD EPYC).", "r²SCAN single point with independent-particle optics (14 atoms, 108 k-points, 1 k-point for the optics, 52 empty bands): 21 s on 4 vCPUs (AMD EPYC).", "Together these used 9.8 vCPU-minutes."]}}